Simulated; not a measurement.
{"formula": "CmCO", "space_group": "C2/m", "property": "relaxed structure and formation energy", "method": {"name": "r²SCAN", "program": "dft", "known_error": "On compounds of Pa to Cm in our tests, with or without rVV10, it missed over 50 measured formation enthalpies by 0.07 to 0.08 eV per atom and 147 volumes by 2.2% on average."}, "notes": ["DFT took every step of the relaxation. No distortion of lower symmetry was looked for, except any that an order of spins or orbitals brings, so the crystal may be unstable against one.", "The values with spin–orbit coupling rest on a further run, with no atom moved and the spins started along c. All the others leave it out. With Pa to Cm we haven't tested the coupling's effect on the formation energy against measurement, and it can differ much between functionals and between programs.", "The hull is built from a list of measured and predicted phases of these elements, in the same method. Most of those were relaxed by a learned potential and then loosely by DFT, which in a few left the potential's cell as it was.", "In our tests the cohesive energies of Th to Cm missed by up to 1 eV per atom.", "The density takes Cm's mass number as 247.", "Our list of phases has no other structure of this formula, so none was compared.", "Nearly all the compounds of Cm from which the hull is built are copies of like elements' compounds, so a missing competing phase is likelier than usual.", "Curium has no stable isotope, so this crystal is radioactive.", "Its gap is called direct or indirect in the zone of the magnetic cell, which is twice as large as the crystal's primitive cell and folds its bands.", "The gap in r²SCAN is typically 20 to 30% too narrow, by our tests.", "With spin–orbit coupling a gap in r²SCAN is usually too narrow, so it needn't be nearer the real one than the gap without.", "r²SCAN can choose the wrong magnetic order, or give one to a crystal that really has none."], "values": {"formation_energy_eV_per_atom": -1.978, "energy_above_hull_meV_per_atom": 45, "cohesive_energy_eV_per_atom": 6.72, "band_gap_eV": 2.35, "gap_is_direct": false, "least_direct_gap_eV": 2.59, "density_g_per_cm3": 9.88, "volume_Å3_per_atom": 15.4, "magnetic_order": "antiferromagnetic", "kind_of_order_is_decided_in_this_method": true, "net_moment_μB_per_formula_unit": 0.0, "formation_energy_with_spin_orbit_eV_per_atom": -1.961, "band_gap_with_spin_orbit_eV": 2.04, "dimensions_of_bonding": 3, "is_polar": false, "nearest_neighbours_Å": {"C–C": 1.25, "Cm–O": 2.32}, "neighbours": {"Cm": "4 O (1 at 2.32, 1 at 2.34 and 2 at 2.35 Å) and 4 C (2 at 2.70, 1 at 2.79 and 1 at 2.93 Å)", "C": "1 C at 1.25 Å and 4 Cm (2 at 2.70, 1 at 2.79 and 1 at 2.93 Å)", "O": "4 Cm (1 at 2.32, 1 at 2.34 and 2 at 2.35 Å)"}, "shortest_distances_of_other_pairs_Å": {"Cm–Cm": 3.72}, "lowest_mixture_of_other_formulas": [{"formula": "Cm2O3", "space_group": "Ia-3", "share_of_atoms": 0.556, "formation_energy_eV_per_atom": -3.499, "structure_is_by_analogy": true}, {"formula": "Cm4C7", "space_group": "P2_1/c", "share_of_atoms": 0.306, "formation_energy_eV_per_atom": -0.259, "structure_is_by_analogy": true}, {"formula": "C", "share_of_atoms": 0.139}], "energy_above_that_mixture_meV_per_atom": 45}, "structure": {"cell": {"a": 6.885, "b": 3.825, "c": 7.065, "beta": 96.57}, "sites": [["Cm", "4i", 0.1873, 0, 0.2114], ["C", "4i", 0.4493, 0, 0.568], ["O", "4i", 0.1482, 0, 0.8777]], "relaxed_in": "r²SCAN", "before_relaxation": {"source": "a guess, made by putting other elements into another crystal's structure, with its cell estimated from like compounds, by learned potentials and a fit to DFT's volumes", "space_group": "C2/m", "cell": {"a": 6.983, "b": 3.892, "c": 6.975, "beta": 97.27}, "sites": [["Cm", "4i", 0.191, 0, 0.2168], ["C", "4i", 0.443, 0, 0.5633], ["O", "4i", 0.1486, 0, 0.875]]}}, "notes_on_the_results": {"notes": ["Through its 4 C and 4 O, Cm shares edges with 12 Cm.", "The formation energy is relative to antiferromagnetic distorted double hcp Cm, graphite and O₂ molecules.", "The relaxed crystal is itself among the listed phases, one built by analogy with a form of CeCO."]}, "run_times": {"relaxation_and_ground_state": ["r²SCAN single point, 18 runs (spin-polarised): from 6 s (6 atoms, 100 k-points, light settings) to 72 s (6 atoms, 432 k-points) on 4 vCPUs, summing to 6.6 min.", "r²SCAN single point (12 atoms, 210 k-points, spin-polarised): 7 s on 16 vCPUs (AMD EPYC).", "r²SCAN relaxation (6 atoms, 108 k-points, spin-polarised, 8 steps): 2.5 min on 4 vCPUs (Intel Xeon).", "r²SCAN relaxation (12 atoms, 210 k-points, spin-polarised, 6 steps): 98 s on 16 vCPUs (Intel Xeon).", "r²SCAN single point with band energies, 3 runs (12 atoms, 210 k-points, spin-polarised): from 18 s (bands at 25 k-points) to 27 s (bands at 41 k-points) on 16 vCPUs (Intel Xeon), summing to 68 s.", "r²SCAN single point with band energies (12 atoms, 36 k-points, bands at 15 k-points, spin-polarised): 39 s on 4 vCPUs (Intel Xeon).", "r²SCAN+SOC single point with band energies, 2 runs (12 atoms, 36 k-points): 28 s (bands at 15 k-points) and 6.3 min (with a search for the band edges over many further k-points) on 16 vCPUs.", "Together these used 3.2 vCPU-hours."]}}